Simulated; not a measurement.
{"formula": "PdVS2", "space_group": "R-3m", "property": "orbital make-up of the electronic states", "method": {"name": "r²SCAN, with Löwdin's projections of the states", "program": "our DFT code", "known_error": "In our tests on 61 crystals, our DFT code and VASP agreed within 0.05 eV on a centre and 1 point on a share nine times in ten, but another choice of orbitals often changes a share by 10 to 60% of itself, and typically moves a centre by 0.1 eV, or by 0.3 for an early metal's d and 0.7 for a metal's p."}, "notes": ["Our DFT code projects the states on free atoms' orbitals, made orthogonal by Löwdin's method, and our own script averages over energy, so counts and shares are approximate.", "A shell's centre is the mean energy of the middle 80% of its filled states, over all its element's atoms, and its marks are the means around their 10% and 90% points. Its count includes its share of the bonds, so a formally empty shell has one too.", "Energies are from the Fermi level, and states are counted down to −12 eV, or −17 for V 3d and S 3p. A shell may have gaps between its marks, so its centre is a mean and needn't be a level. Weight in a distant band can pull a mark far out, and the centre too.", "Densities of states are of both spins, and are converged to about 5%, except beside narrow peaks and in dips. Those at the Fermi level are averaged over about 0.1 eV, so beside a steep edge they take in its tail.", "The rest of the states lies in shells that aren't named, such as most elements' outer s, or in no orbital, as between the atoms. Most metals' empty p shells aren't projected on, so their neighbours' counts and shares take in part of that weight.", "The remaining notes are on the crystal's structure and ground state.", "A non-collinear magnetic order, of which none was calculated, may be lower.", "Without a U, r²SCAN can turn an insulating sulfide or selenide with moments into a metal, as r²SCAN did GaV₄S₈ in our tests, though most such metals had no gap in HSE06 either.", "r²SCAN can give a metal moments that are too large, or that the real one lacks, and can choose the wrong order."], "caution": "The crystal's structure or ground state is in some doubt; see the notes after the results.", "values": {"filled_shells": {"Pd 4d": {"electrons_per_atom": 9.2, "centre_eV": -2.18, "lower_mark_eV": -4.4, "upper_mark_eV": -1.0}, "V 3d": {"electrons_per_atom": 3.9, "centre_eV": -2.67, "lower_mark_eV": -7.1, "upper_mark_eV": -0.4}, "S 3p": {"electrons_per_atom": 4.5, "centre_eV": -4.4, "lower_mark_eV": -6.4, "upper_mark_eV": -1.7}}, "states_at_the_fermi_level_per_eV_per_atom": 0.39, "mean_states_per_eV_per_atom_in_ranges_from_the_fermi_level": {"−1.5 to 0 eV": 0.75, "−0.3 to 0 eV": 0.37, "0 to 0.3 eV": 0.5, "0 to 1.5 eV": 0.49}, "shares_at_the_fermi_level_percent": {"V 3d": 47, "Pd 4d": 25, "S 3p": 17, "the rest": 12}, "states_at_the_fermi_level_per_eV_per_atom_of_its_element": {"Pd 4d": 0.38, "V 3d": 0.73, "S 3p": 0.13}}, "structure": {"cell": {"a": 3.187, "c": 22.424}, "sites": [["Pd", "3a", 0, 0, 0], ["V", "3b", 0, 0, 0.5], ["S", "6c", 0, 0, 0.1019]], "relaxed_in": "r²SCAN", "starting_structure": "a calculated one from the Alexandria database"}, "ground_state": {"method": "r²SCAN", "program": "our DFT code", "energy_above_hull_meV_per_atom": 137, "magnetic_order": "antiferromagnetic"}, "notes_on_the_results": {"notes": ["Within 1.5 eV of the Fermi level the density of states, per eV and atom and averaged over about 0.1 eV, is highest (1.18) at the lower end of that range. Within 1.5 eV of the Fermi level it is lowest (0.16) at +1.15 eV.", "The remaining notes are on the crystal's structure and ground state.", "Another structure of this formula, one from OQMD in space group P6_3/mmc, lies 45 meV per atom below the crystal.", "In its magnetic order, a distortion strains the crystal by up to 0.4%, which is averaged out in the structure that is given."]}, "run_times": {"this_property": ["Our DFT code, r²SCAN single point with density of states (8 atoms, 385 k-points, 2,268-point k-mesh for the density of states, spin-polarised): 1.8 min on 16 vCPUs (Intel Xeon)."]}}